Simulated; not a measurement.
{"formula": "ZnSnO3", "space_group": "Pnma", "property": "dielectric response", "method": {"name": "r²SCAN perturbation theory, at 0 K", "program": "dft", "known_error": "In our tests against measurements, in r²SCAN, electronic permittivities of main-group and closed-shell compounds were typically 4% too high (65 crystals)."}, "notes": ["The indices and the reflectance, at normal incidence, hold well below the gap and above the vibrations, and the polarisability is by Clausius and Mossotti's relation. A single permittivity is a mean over directions, and the single index and the reflectance follow from the mean electronic permittivity. The principal indices are listed lowest first, and the birefringence is their spread.", "Tensors have x along a and y in the plane of a and b, and a Born tensor is that of the atom at its site's listed position, with a row for each direction of the field. An element's sites are numbered in the structure's order.", "The listed frequencies are harmonic, at Γ and transverse, with each degenerate set given once, and a negative one is imaginary. Stability away from Γ wasn't calculated.", "The values leave out spin–orbit coupling.", "The remaining notes are on the crystal's structure and ground state.", "The gap of an oxide of Zn, Cd, In or tetravalent Sn in r²SCAN is often half the real one."], "caution": "The crystal's structure or ground state is in some doubt; see the notes after the results.", "values": {"static_permittivity": null, "electronic_permittivity": 4.47, "ionic_permittivity": null, "refractive_index": 2.12, "principal_refractive_indices": [2.107, 2.11, 2.128], "birefringence": 0.021, "reflectance_below_the_gap": 0.128, "electronic_polarisability_Å3_per_formula_unit": 7.04, "static_permittivity_tensor": null, "electronic_permittivity_tensor": [[4.53, 0, 0], [0, 4.44, 0], [0, 0, 4.45]], "born_charges_e": [{"site": "Zn", "mean": 2.37, "tensor": [[2.4, 0, -0.2], [0, 2.37, 0], [-0.15, 0, 2.33]]}, {"site": "Sn", "mean": 4.23, "tensor": [[4.22, -0.19, 0.2], [-0.25, 4.19, 0.16], [-0.23, -0.22, 4.29]]}, {"site": "O1", "mean": -2.23, "tensor": [[-1.95, 0, 0.21], [0, -2.74, 0], [0.08, 0, -2.01]]}, {"site": "O2", "mean": -2.18, "tensor": [[-2.34, 0.11, -0.42], [0.19, -1.91, -0.13], [-0.37, -0.11, -2.3]]}], "infrared_active_frequencies_cm-1": [-57, 91, 115, 147, 170, 171, 198, 210, 220, 248, 255, 257, 297, 298, 319, 409, 420, 449, 450, 532, 572, 581, 621, 638, 681], "permittivity_that_each_adds": null, "other_optical_frequencies_cm-1": [107, 119, 128, 132, 144, 149, 161, 169, 192, 194, 257, 261, 288, 294, 299, 312, 388, 415, 442, 448, 479, 479, 506, 513, 514, 533, 550, 565, 624, 664, 699, 706], "highest_polar_longitudinal_frequency_cm-1": 736}, "structure": {"cell": {"a": 5.323, "b": 7.809, "c": 5.292}, "sites": [["Zn", "4c", 0.0293, 0.25, 0.4927], ["Sn", "4a", 0, 0, 0], ["O", "4c", 0.4077, 0.25, 0.3735], ["O", "8d", 0.1727, 0.5701, 0.3317]], "relaxed_in": "r²SCAN", "starting_structure": "a calculated one from the Open Quantum Materials Database"}, "ground_state": {"method": "r²SCAN", "program": "dft", "energy_above_hull_meV_per_atom": 73, "magnetic_order": "none"}, "notes_on_the_results": {"notes": ["The static permittivity is too unsure to count as a result. A vibration at Γ is imaginary, at 57i cm⁻¹, so in r²SCAN the crystal would distort, unless zero-point motion or heat holds it. The ions' response holds only at a minimum. Moving the atoms along the vibration at 57i cm⁻¹ would lower the space group to Pna2_1. From the electrons and the real vibrations alone, the static permittivity would be 17.0 along a, 14.0 along b and 15.0 along c, with a mean of 15.3. That leaves out a polar vibration that came out imaginary or at zero, so a real crystal's value may be far higher for a field along that vibration's dipole.", "The lowest optical vibration's kinetic energy is 65% O, 19% Sn and 16% Zn, and the highest one's 100% O.", "By site, the lowest vibration's kinetic energy is 64% O2, 19% Sn and 16% Zn.", "The structure's symmetry forbids piezoelectricity.", "The remaining notes are on the crystal's structure and ground state.", "Another structure of this formula, one from the Materials Project in space group R3c, lies 41 meV per atom below the crystal."]}, "run_times": {"this_property": ["r²SCAN DFPT Γ-point phonons, permittivity and Born charges with their ground state (20 atoms, 72 k-points, further k-points of its own for the field's response): 96 s on 16 vCPUs (Intel Xeon)."]}}